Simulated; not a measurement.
{"formula": "Ti3NbO8", "space_group": "P2/m", "property": "relaxed structure and formation energy", "method": {"name": "r²SCAN+U (U = 1.4 eV on Ti)", "program": "dft", "known_error": "On oxides and halides with a U in our tests, it missed measured formation enthalpies by 0.03 eV per atom and volumes by 1% on average. Its competing phases and elements may have used any of our builds. Put on one zero, their energies agreed within 0.13 meV per atom in nine of ten, but about one magnetic run in fifty ended in another state."}, "notes": ["A learned potential took the relaxation's first steps, and DFT finished it. No distortion of lower symmetry was looked for, except any that an order of spins or orbitals brings, so the crystal may be unstable against one.", "The hull is built from a list of measured and predicted phases of these elements, in the same method. Most of those were relaxed by a learned potential and then loosely by DFT, which in a few left the potential's cell as it was.", "The energies of the metals with a U, and of O₂, F₂ and Cl₂, each have a shift that is fitted to measured formation enthalpies.", "The states at the Fermi level are averaged over about 0.1 eV.", "A label such as Ti1 counts that element's sites, in the structure's order.", "The formation energy is relative to Ti's fitted energy, bcc Nb and O₂'s fitted energy.", "The relaxed crystal is itself among the listed phases, one from the Materials Project.", "r²SCAN+U can choose the wrong magnetic order, or give one to a crystal that really has none."], "caution": "Some of these results are doubtful; see the notes after them.", "structure": {"cell": {"a": 4.66, "b": 2.983, "c": 9.328, "beta": 90.57}, "sites": [["Ti", "1a", 0, 0, 0], ["Ti", "2n", 0.496, 0.5, 0.759], ["Nb", "1c", 0, 0, 0.5], ["O", "2m", 0.2992, 0, 0.6553], ["O", "2m", 0.3103, 0, 0.1498], ["O", "2n", 0.1906, 0.5, 0.903], ["O", "2n", 0.2102, 0.5, 0.3974]], "relaxed_in": "r²SCAN+U (U = 1.4 eV on Ti)", "before_relaxation": {"source": "a calculated one from the Materials Project", "space_group": "P2/m", "cell": {"a": 4.728, "b": 2.986, "c": 9.459, "beta": 90.6}, "sites": [["Ti", "1a", 0, 0, 0], ["Ti", "2n", 0.4969, 0.5, 0.7594], ["Nb", "1c", 0, 0, 0.5], ["O", "2m", 0.3012, 0, 0.6556], ["O", "2m", 0.3089, 0, 0.1495], ["O", "2n", 0.1925, 0.5, 0.9041], ["O", "2n", 0.2117, 0.5, 0.3941]]}}, "values": {"formation_energy_eV_per_atom": -3.188, "energy_above_hull_meV_per_atom": 17, "band_gap_eV": 0.0, "states_at_fermi_level_per_eV_per_atom": 0.32, "unenhanced_sommerfeld_coefficient_mJ_per_K2_per_mol_of_atoms": 0.76, "density_g_per_cm3": 4.67, "volume_Å3_per_atom": 10.81, "magnetic_order": "ferromagnetic", "kind_of_order_is_decided_in_this_method": false, "net_moment_μB_per_formula_unit": 0.53, "dimensions_of_bonding": 3, "is_polar": false, "nearest_neighbours_Å": {"Ti–O": 1.94, "Nb–O": 2.0}, "neighbours": {"Ti1 and Ti2": "6 O at 1.94 to 2.01 Å [TiO₆ octahedron, angles 81 to 101°]", "Nb": "6 O (2 at 2.00 and 4 at 2.03 Å) [NbO₆ octahedron, angles 85 to 95°]", "O1": "2 Ti at 2.00 Å and 1 Nb at 2.00 Å", "O2 and O3": "3 Ti at 1.94 to 2.00 Å", "O4": "1 Ti at 2.01 Å and 2 Nb at 2.03 Å"}, "shortest_distances_of_other_pairs_Å": {"Ti–Ti": 2.98, "Nb–Nb": 2.98, "Ti–Nb": 3.65}, "lowest_mixture_of_other_formulas": [{"formula": "TiO2", "space_group": "I4_1/amd", "share_of_atoms": 0.5, "formation_energy_eV_per_atom": -3.301, "structure_is_from": "the Materials Project"}, {"formula": "TiNbO4", "space_group": "C2/m", "share_of_atoms": 0.5, "formation_energy_eV_per_atom": -3.109, "structure_is_from": "Alexandria"}], "energy_above_that_mixture_meV_per_atom": 17}, "notes_on_the_results": {"notes": ["Through its 6 O, Ti1 shares edges with 2 Ti, and corners with 8 Ti (Ti–O–Ti 130°). Through its 6 O, Ti2 shares edges with 2 Ti, and corners with 4 Ti (Ti–O–Ti 130°) and 4 Nb. Through its 6 O, Nb shares edges with 2 Nb, and corners with 8 Ti.", "Another structure of this formula, one from the Materials Project in space group C2/m, lies 10 meV per atom below the crystal. That structure has a formation energy of −3.198 eV per atom and 10.9 Å³ per atom, and is listed with 24 atoms in its primitive cell. On its own mesh of k-points, that structure's gap is 0.3 eV in r²SCAN+U (a full calculation may find another magnetic order, and a gap that differs by about 1 eV).", "The TiO₂ in the mixture lies 8 meV per atom below its usual form, which is in space group P4_2/mnm (COD 9001681).", "The magnetic order is undecided, since the lowest states are too close to rank with confidence.", "Occupations of the d shells' natural orbitals, out of 1 for each spin, with U = 1.4 eV on Ti: Ti1, majority 0.30, 0.27, 0.22, 0.20, 0.14 and minority 0.29, 0.27, 0.15, 0.14 × 2; Ti2, majority 0.29, 0.28 × 2, 0.17, 0.13 and minority 0.29, 0.28, 0.15, 0.14, 0.13.", "Its Fermi level lies about 0.6 eV above a gap of about 2.1 eV, with 1 electron between them for every 12 atoms.", "The crystal comes out as a metal with its U, which suits insulators: a U favours moments, and an order of charges or orbitals that would open a gap can be missed."]}, "run_times": {"relaxation_and_ground_state": ["r²SCAN+U single point, 3 runs (12 atoms): from 9 s (216 k-points, light settings) to 12 s (72 k-points, spin-polarised) on 4 vCPUs (AMD EPYC), summing to 32 s.", "r²SCAN+U single point, 8 runs: from 6 s (12 atoms, 216 k-points, spin-polarised, light settings) to 22 s (24 atoms, 108 k-points, spin-polarised, light settings) on 16 vCPUs, summing to 97 s.", "r²SCAN+U search for the lowest filling of the orbitals (12 atoms, 30 k-points, spin-polarised, light settings): 18 s on 4 vCPUs (AMD EPYC).", "r²SCAN+U relaxation, 2 runs (12 atoms, 288 k-points): 13 s (6 steps) and 50 s (spin-polarised, 14 steps) on 16 vCPUs (AMD EPYC).", "r²SCAN+U single point with band energies (12 atoms, 672 k-points, bands at 444 k-points, spin-polarised): 67 s on 16 vCPUs (Intel Xeon).", "Together these used 64 vCPU-minutes."]}}